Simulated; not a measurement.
{"film": "amorphous In–Ga–Zn oxide (In:Ga:Zn = 5:1:3)", "defect": "an added O₂ molecule", "series": "O₂ molecules in amorphous In–Ga–Zn oxide (In:Ga:Zn = 5:1:3), from site to site", "method": "Plane-wave PAW DFT in our DFT code, at the one k-point (¼, ¼, ¼) and at the film's own fixed lattice. r²SCAN found the structures, with the middle of a smooth cutoff at 330 eV in the searches and then at 540 eV. HSE06, DD-PBE0 and HISS are single points at those structures, at 510 eV. DD-PBE0 has 1/ε∞ = 0.255 of exact exchange, by the film's calculated ε∞, and HISS is a double range-separated hybrid. An even number of electrons was relaxed without spin, and then tested for a lower magnetic state in r²SCAN, but not in the hybrids. \"HSE06, relaxed\" is no single point, but has each structure converged again in HSE06. At each charge DFT relaxed starting structures about the site. Where a first round of those gave a form of the wanted sort, with an even number of electrons, a learned potential proposed more. The lowest form of that sort was taken, which needn't be the lowest in the cell. Where hops were searched, it then settled, step by step, into any lower minimum that it reaches with its charge kept, either over less than 0.2 eV or, if that minimum is no hop away, by a way no higher than its lowest hop. The film wasn't annealed about it. The two added O stay bonded: as a molecule at 0, a superoxide at −1 and a peroxide at −2. Unlike other even forms, the molecule was relaxed with spin, as a triplet, and has to keep at least 1.4 of its spin of 2 on its own atoms. Two separate added O may lie lower, and so may the charge −4, as two oxide ions. The first starts lay within about 3.5 Å of the chosen O, and were followed wherever they relaxed to. No dispersion correction was added, which would lower a molecule's energy in the film. Its turning and rattling are treated as harmonic vibrations, which is crude in a wide void. A formation energy has the Fermi level at the same method's conduction edge, counts O from ½O₂ at rest, and has Kumagai and Oba's correction for a charge's images. A level (q/q′) is the Fermi level at which those charges' lowest forms tie. Unless they say otherwise, levels are counted from the same method's conduction edge in the perfect cell, with its atoms at rest, so a positive one is in the band. The valence edge is that cell's highest filled level, and a level under it means that the holes would rather be in the band. Two charges' forms may lie at different places, and what is calculated from both then includes the energy of that move. The edges are from a 2×2×2 mesh through Γ. Electrons that spread over more than a quarter of the atoms are the band's, and give no value. Atoms' charges and spins, lengths and harmonic wavenumbers are r²SCAN's, the last with all but the defect's own atoms held. A free energy adds the ideal gases, those atoms' modes and an O₂'s spin states, less the chosen O's three modes for each O of the film that those atoms include or replace, and no other change in the film's vibrations or edges. To see whether the glass itself had relaxed, each of r²SCAN's forms was undone and relaxed, which can miss a gain. A form one hop away wasn't, and may include one. It's the end of a hop that was recorded, and others may end lower. In, Ga and Zn count as bonded to O, F or N within 2.65, 2.35 and 2.5 Å, and to Cl within 0.35 more. Two anions are bonded within 2.1 Å, or 2.3 with Cl. A metal's count of O leaves out an added O₂. Its bond to O is broken or made if it passes that length by 0.15 Å on both sides. Coordinates are in Å from the middle of the defect's anions, or from the O that has most of a lone hole, as are a form's distances to the chosen site and to other forms. The film's change leaves out any atom that is added or taken out, with its bonds.", "film's_making": "The film is modelled by 6 cubic, periodic and stoichiometric cells of 168 atoms, with no surface and no hydrogen of their own. A learned potential cooled each from a melt, at 10 K/ps from 1,900 to 700 K, at no pressure. 2 more of this film's cells were dropped for beginning to crystallise. r²SCAN relaxed the cells to zero pressure, though a cube keeps a shear stress of about 1 GPa, and aged them: it put a vacancy (neutral, and +2) or a proton at each O, or a hydride beside each metal atom, relaxed, undid that and relaxed again, and kept any form that was over 0.04 eV lower with no O–O or metal–metal bond. A wider search can still find lower ones. A sputtered or ALD film isn't made so, and its structure may differ.", "known_errors": "At 30 sites of ten such defects in three compositions, r²SCAN's search was repeated with up to twice the starts and other random shakes. Of their 55 forms, 51 kept their energy within 0.05 eV. The other four differed by 0.3 to 0.5 eV (20 to 35% of r²SCAN's mean gap), two each way, so a search can miss a lower form. In cells four times as large, relaxed again in r²SCAN at the lower cutoff and with no new search, 55 formation energies moved by 0.13 eV, and 39 levels by 0.12 (root mean squares; both about 9% of that gap). Those of charged added O, of two holes and of two trapped electrons moved by up to 0.5. At the same structures, 16 r²SCAN levels differed in VASP by 0.04 eV, and 47 formation energies by 0.08 (root mean squares; 3 and 6% of that gap). From each method's conduction edge, 27 two-electron levels of added O, and of N, F or Cl in an O's place, lay on average 0.60 eV higher in r²SCAN than in the RPA with G₀W₀'s edge, and 0.42 higher in HSE06 (20 and 14% of G₀W₀'s gap). DD-PBE0's and HISS's differed from the RPA's by 2 and 4% of it (root mean squares).", "lab_check": "No energy or level of this defect in an amorphous film was compared with a measurement, so those and their trends with composition are unchecked. We found no sound measured energy of a peroxide of In, Ga or Zn. In crystals, the enthalpies of making Li₂O₂, SrO₂ and BaO₂ from their metals' oxides and O₂ were compared with measured ones, at 298 K and with r²SCAN's harmonic modes. HSE06's were too high by 0.29 eV for each added O (a root mean square; 49% of their size), which misses our bar of 0.2 eV, DD-PBE0's by 49%, HISS's by 41% and r²SCAN's by 27%. HSE06's changes between metals were off by 17% of the measured changes, within our bar of 50%. HSE06's gap of amorphous InGaZnO₄ is 21% under measured ones, and DD-PBE0's and HISS's are 8 to 9% over.", "cell": {"atoms": "In40 Ga8 Zn24 O96", "side_Å": 12.89, "film's_density_g/cm³": 6.31}, "site": "cell 1, site 89, an O that was chosen beside its cell's widest void", "cell's_gap_eV": {"r²SCAN": 1.08, "HSE06": 2.11, "DD-PBE0": 2.85, "HISS": 3.04, "HSE06, relaxed": 2.16}, "calculated_static_permittivity_in_the_correction": 14.3, "charges": [{"charge": "0", "starting_structures": "28, of which 3 shared their charge with a band, or had another spin on the molecule", "it_is": "a triplet O₂ molecule", "bonds": ["O–O at 1.223 Å"], "its_anions": [{"atom": "O", "its_metals_(and_how_many_O_each_has)": "Zn at 2.40 Å (5 O), In at 2.62 Å (6 O)", "Bader_charge_e": -0.13, "spin": 0.82}, {"atom": "O", "its_metals_(and_how_many_O_each_has)": "none", "Bader_charge_e": -0.1, "spin": 0.85}], "from_the_chosen_site_Å": 2.5, "film's_change": {"furthest_move": "Zn by 0.57 Å", "move_over_0.5_Å": "2 Zn", "bonds_broken": "2 Zn–O", "bonds_made": "2 Zn–O"}, "its_own_atoms'_wavenumbers_cm⁻¹": [1426, 280, 244, 211, 192, 125], "formation_energy_eV": {"r²SCAN": 0.97, "HSE06": 1.56, "DD-PBE0": 1.54, "HISS": 1.51, "HSE06, relaxed": 1.55}, "to_add_for_a_free_energy_eV": {"against": "0.2 bar of O₂", "100 °C": 0.67}}, {"charge": "−1", "starting_structures": "14, of which 2 shared their charge with a band, or had another spin on the molecule", "it_is": "a superoxide ion", "bonds": ["O–O at 1.332 Å"], "its_anions": [{"atom": "O", "its_metals_(and_how_many_O_each_has)": "Zn at 2.13 Å (4 O)", "Bader_charge_e": -0.4, "spin": 0.48}, {"atom": "O", "its_metals_(and_how_many_O_each_has)": "Zn at 2.02 Å (5 O)", "Bader_charge_e": -0.43, "spin": 0.42}], "from_the_chosen_site_Å": 4.16, "film's_change": {"furthest_move": "Zn by 0.59 Å", "move_over_0.5_Å": "1 Zn", "bonds_broken": "1 Zn–O", "bonds_made": "1 Zn–O"}, "its_own_atoms'_wavenumbers_cm⁻¹": [1143, 466, 347, 203, 164, 158], "highest_filled_Kohn–Sham_level,_where_it's_over_the_valence_edge_and_lies_at_the_defect,_from_the_conduction_edge_eV": {"r²SCAN": -0.21, "HSE06": -1.43, "DD-PBE0": -2.18, "HISS": -2.46, "HSE06, relaxed": -1.28}, "formation_energy_eV": {"r²SCAN": 0.79, "HSE06": 1.07, "DD-PBE0": 0.72, "HISS": 0.48, "HSE06, relaxed": 1.03}, "of_which_the_images'_correction_in_r²SCAN_eV": 0.09, "to_add_for_a_free_energy_eV": {"against": "0.2 bar of O₂", "100 °C": 0.7}}, {"charge": "−2", "starting_structures": "40", "it_is": "a peroxide ion", "bonds": ["O–O at 1.502 Å"], "its_anions": [{"atom": "O", "its_metals_(and_how_many_O_each_has)": "In at 2.14 Å (5 O), In at 2.15 Å (5 O)", "Bader_charge_e": -0.73}, {"atom": "O", "its_metals_(and_how_many_O_each_has)": "Zn at 1.97 Å (4 O), In at 2.27 Å (5 O), In at 2.38 Å (5 O)", "Bader_charge_e": -0.73}], "from_the_chosen_site_Å": 3.08, "film's_change": {"furthest_move": "O by 1.80 Å", "move_over_0.5_Å": "6 O, 2 In, 3 Zn and 1 Ga", "bonds_broken": "5 In–O and 1 Zn–O", "bonds_made": "2 In–O, 1 Ga–O and 3 Zn–O"}, "its_own_atoms'_wavenumbers_cm⁻¹": [871, 500, 430, 288, 236, 198], "highest_filled_Kohn–Sham_level,_where_it's_over_the_valence_edge_and_lies_at_the_defect,_from_the_conduction_edge_eV": {"r²SCAN": -0.53, "HSE06": -1.65, "DD-PBE0": -2.4, "HISS": -2.66, "HSE06, relaxed": -1.58}, "formation_energy_eV": {"r²SCAN": 0.72, "HSE06": 0.66, "DD-PBE0": 0.0, "HISS": -0.47, "HSE06, relaxed": 0.61}, "of_which_the_images'_correction_in_r²SCAN_eV": 0.45, "to_add_for_a_free_energy_eV": {"against": "0.2 bar of O₂"}}], "between_the_charges'_forms_in_r²SCAN_Å": {"0 and −1": 2.9, "0 and −2": 3.2, "−1 and −2": 5.9}, "levels_from_the_conduction_edge_eV": {"(0/−2)": {"r²SCAN": -0.13, "HSE06": -0.45, "DD-PBE0": -0.77, "HISS": -0.99, "HSE06, relaxed": -0.47}, "(0/−1)": {"r²SCAN": -0.18, "HSE06": -0.49, "DD-PBE0": -0.82, "HISS": -1.03, "HSE06, relaxed": -0.52}, "(−1/−2)": {"r²SCAN": -0.07, "HSE06": -0.41, "DD-PBE0": -0.73, "HISS": -0.95, "HSE06, relaxed": -0.41}}, "correlation_energy_U,_the_second_electron's_level_less_the_first's_eV": {"r²SCAN": 0.11, "HSE06": 0.09, "DD-PBE0": 0.1, "HISS": 0.08, "HSE06, relaxed": 0.11}, "stablest_of_these_charges_at_the_conduction_edge,_before_any_hop": {"r²SCAN": "−2", "HSE06": "−2", "DD-PBE0": "−2", "HISS": "−2", "HSE06, relaxed": "−2"}, "those_methods_agree_on_it": true, "notes": ["At charge −1, in r²SCAN, the highest filled level lies over the conduction edge or within 0.3 eV of it, so in a larger cell the band may take its electrons."], "note_on_the_runs": "A run of rough relaxations has up to four, with the time of all and the steps of the longest.", "run_times": ["rough r²SCAN relaxations of a search, in our DFT code, 8 runs (168 to 170 atoms): 58 to 2,730 s each on 8 vCPUs (AMD EPYC, Intel Xeon).", "rough r²SCAN relaxations of a search, in our DFT code, 29 runs (168 to 170 atoms): 95 to 990 s each on 4 vCPUs (AMD EPYC, Intel Xeon).", "relaxations with a learned potential, and not DFT, 2 runs (170 atoms): 6 to 7 s each on one shared H100.", "r²SCAN relaxation and single point, in our DFT code (170 atoms): 732 s on 16 vCPUs (Intel Xeon).", "single points in HSE06, DD-PBE0, HISS, with the search for lower states, in our DFT code, 3 runs (170 atoms): 87 to 195 s each on one H100.", "HSE06 relaxation and single point, in our DFT code, 3 runs (170 atoms): 30 to 78 s each on one H100.", "r²SCAN force constants by finite differences, in our DFT code, 4 runs (168 to 170 atoms): 173 to 4,362 s each on 8 vCPUs (AMD EPYC, Intel Xeon).", "r²SCAN relaxation and single point, in our DFT code, 5 runs (168 to 170 atoms): 193 to 293 s each on 8 vCPUs (AMD EPYC).", "the molecule O₂ in each method, in our DFT code (2 atoms): 43 s on one H200.", "r²SCAN relaxation and single point, in our DFT code (168 atoms): 18 s on one H200.", "single points in HSE06, DD-PBE0, HISS, with the search for lower states, in our DFT code (168 atoms): 40 s on one H200.", "HSE06 relaxation and single point, in our DFT code (168 atoms): 23 s on one H200.", "single points in r²SCAN, HSE06, DD-PBE0, HISS, with the search for lower states, in our DFT code (168 atoms): 125 s on one H100.", "single points in HSE06, with the search for lower states, in our DFT code (168 atoms): 44 s on one H200."]}